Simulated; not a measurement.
{"formula": "CsRb3Se2", "space_group": "Pmc2_1", "property": "relaxed structure and formation energy", "method": {"name": "r²SCAN+rVV10", "program": "dft"}, "notes": ["A learned potential took the relaxation's first steps, and DFT finished it. No distortion of lower symmetry was looked for, except any that an order of spins or orbitals brings, so the crystal may be unstable against one.", "The hull is built from a list of measured and predicted phases of these elements, in the same method. Most of those were relaxed by a learned potential and then loosely by DFT, which in a few left the potential's cell as it was.", "A label such as Rb1 counts that element's sites, in the structure's order.", "The formation energy is relative to bcc Cs, bcc Rb and trigonal Se.", "The gap in r²SCAN+rVV10 is typically 20 to 30% too narrow, by our tests."], "structure": {"cell": {"a": 5.334, "b": 10.258, "c": 8.539}, "sites": [["Cs", "2a", 0, 0.0663, 0], ["Rb", "2a", 0, 0.3259, 0.375], ["Rb", "2b", 0.5, 0.1758, 0.6795], ["Rb", "2b", 0.5, 0.4289, 0.0497], ["Se", "2a", 0, 0.362, 0.7722], ["Se", "2b", 0.5, 0.1443, 0.2797]], "relaxed_in": "r²SCAN+rVV10", "before_relaxation": {"source": "a calculated one from the Alexandria database", "space_group": "Pmc2_1", "cell": {"a": 5.378, "b": 10.442, "c": 8.867}, "sites": [["Cs", "2a", 0, 0.0751, 0], ["Rb", "2a", 0, 0.3257, 0.3806], ["Rb", "2b", 0.5, 0.1783, 0.6716], ["Rb", "2b", 0.5, 0.4202, 0.0489], ["Se", "2a", 0, 0.3647, 0.7701], ["Se", "2b", 0.5, 0.1407, 0.281]]}}, "values": {"formation_energy_eV_per_atom": -1.286, "energy_above_hull_meV_per_atom": 2, "cohesive_energy_eV_per_atom": 2.73, "band_gap_eV": 2.4, "gap_is_direct": true, "least_direct_gap_eV": 2.4, "density_g_per_cm3": 3.89, "volume_Å3_per_atom": 38.93, "magnetic_order": "none", "dimensions_of_bonding": 3, "is_polar": true, "nearest_neighbours_Å": {"Rb–Se": 3.32, "Cs–Se": 3.6}, "neighbours": {"Cs": "5 Se (1 at 3.60, 2 at 3.67 and 2 at 3.91 Å) [CsSe₅ square pyramid]", "Rb1": "4 Se (1 at 3.32, 2 at 3.35 and 1 at 3.41 Å) [RbSe₄ tetrahedron, angles 99 to 118°]", "Rb2": "4 Se (2 at 3.37, 1 at 3.39 and 1 at 3.43 Å) [RbSe₄ tetrahedron, angles 99 to 119°]", "Rb3": "5 Se (1 at 3.52, 2 at 3.63 and 2 at 3.91 Å) [RbSe₅ square pyramid]", "Se1": "8 Rb at 3.32 to 3.91 Å and 1 Cs at 3.60 Å", "Se2": "5 Rb at 3.35 to 3.52 Å and 4 Cs (2 at 3.67 and 2 at 3.91 Å)"}, "shortest_distances_of_other_pairs_Å": {"Cs–Rb": 3.95, "Rb–Rb": 3.96}, "lowest_mixture_of_other_formulas": [{"formula": "CsRbSe", "space_group": "Pnma", "share_of_atoms": 0.5, "formation_energy_eV_per_atom": -1.313, "structure_is_from": "Alexandria"}, {"formula": "Rb2Se", "space_group": "Pnma", "share_of_atoms": 0.5, "formation_energy_eV_per_atom": -1.264, "structure_is_by_analogy": true}], "energy_above_that_mixture_meV_per_atom": 2}, "notes_on_the_results": {"notes": ["The Rb₂Se in the mixture lies 3 meV per atom below a measured form, which is in space group Fm-3m (COD 1535077).", "Another structure of this formula, one from OQMD in space group P-4m2, lies 23 meV per atom above the crystal.", "The relaxed crystal is itself among the listed phases, one from Alexandria.", "No moments survive from a start with parallel spins.", "The band gap is direct, at Γ."], "on_the_method": {"known_error": "On compounds with a large volume per atom in our tests, it missed measured formation enthalpies by 0.06 eV per atom and volumes by 1.7% on average. Its competing phases and elements may have used any of our builds. Put on one zero, their energies agreed within 0.13 meV per atom in nine of ten, but about one magnetic run in fifty ended in another state."}}, "run_times": {"relaxation_and_ground_state": ["The learned potential PET-MAD, first guess at the structure, which DFT may not use (12 atoms): 12 s on 4 vCPUs (Intel Xeon).", "r²SCAN+rVV10 single point (12 atoms, 24 k-points, spin-polarised): 18 s on 4 vCPUs (AMD EPYC).", "r²SCAN+rVV10 relaxation, 2 runs (12 atoms): 13 s (24 k-points, 6 steps) and 14 s (90 k-points, 2 steps) on 16 vCPUs (AMD EPYC).", "r²SCAN+rVV10 single point with band energies (12 atoms, 24 k-points, bands at 58 k-points): 14 s on 16 vCPUs (AMD EPYC).", "r²SCAN+rVV10 single point with band energies (12 atoms, 24 k-points, bands at 4 k-points): 13 s on 4 vCPUs (AMD EPYC).", "Together these used 14 vCPU-minutes."]}}